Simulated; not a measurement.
{"formula": "Sr2Cu3Ga4Ge", "space_group": "P-4m2", "property": "relaxed structure and formation energy", "method": {"name": "r²SCAN", "program": "dft", "known_error": "On alloys and other crystals with few anions or none in our tests, it missed measured formation enthalpies by 0.05 eV per atom and volumes by 1.5% on average. Its competing phases and elements may have used any of our builds. Put on one zero, their energies agreed within 0.13 meV per atom in nine of ten, but about one magnetic run in fifty ended in another state."}, "notes": ["A learned potential took the relaxation's first steps, and DFT finished it. No distortion of lower symmetry was looked for, except any that an order of spins or orbitals brings, so the crystal may be unstable against one.", "The hull is built from a list of measured and predicted phases of these elements, in the same method. Most of those were relaxed by a learned potential and then loosely by DFT, which in a few left the potential's cell as it was.", "In our tests the cohesive energies of 22 transition metals missed by 0.4 eV per atom on average, and a compound carries its elements' errors in proportion.", "The states at the Fermi level are averaged over about 0.1 eV.", "A label such as Cu1 counts that element's sites, in the structure's order.", "The formation energy is relative to fcc Sr (ferromagnetic in r²SCAN, unlike the real metal; the moments lower that metal by about 8 meV per Sr atom), fcc Cu, α-Ga and diamond Ge.", "Our list of phases has no other structure of this formula, so none was compared."], "values": {"formation_energy_eV_per_atom": -0.35, "energy_above_hull_meV_per_atom": 81, "cohesive_energy_eV_per_atom": 3.4, "band_gap_eV": 0.0, "states_at_fermi_level_per_eV_per_atom": 0.38, "unenhanced_sommerfeld_coefficient_mJ_per_K2_per_mol_of_atoms": 0.9, "density_g_per_cm3": 6.24, "volume_Å3_per_atom": 19.11, "magnetic_order": "none", "dimensions_of_bonding": 3, "is_polar": false, "nearest_neighbours_Å": {"Cu–Ga": 2.49, "Ga–Ge": 2.59, "Sr–Ga": 3.24}, "neighbours": {"Sr": "8 Ga (4 at 3.24 and 4 at 3.36 Å), 6 Cu (4 at 3.26 and 2 at 3.42 Å) and 2 Ge at 3.42 Å", "Cu1": "4 Ga at 2.59 Å, 4 Ge at 3.00 Å and 4 Sr at 3.42 Å [distorted cuboctahedron]", "Cu2": "5 Ga (1 at 2.49 and 4 at 2.51 Å) and 4 Sr at 3.26 Å", "Ga1 and Ga2": "4 Cu at 2.51 Å, 4 Ga at 3.00 Å and 4 Sr at 3.36 Å [distorted cuboctahedron]", "Ga3": "3 Cu (1 at 2.49 and 2 at 2.59 Å), 2 Ge at 2.59 Å and 4 Sr at 3.24 Å", "Ge": "4 Ga at 2.59 Å, 4 Cu at 3.00 Å and 4 Sr at 3.42 Å [distorted cuboctahedron]"}, "lowest_mixture_of_other_formulas": [{"formula": "Sr2Ga3Ge", "space_group": "Fmmm", "share_of_atoms": 0.536, "formation_energy_eV_per_atom": -0.647, "structure_is_from": "OQMD"}, {"formula": "Cu9Ga4", "space_group": "P-43m", "share_of_atoms": 0.245, "formation_energy_eV_per_atom": -0.118, "structure_is_from": "the Materials Project"}, {"formula": "SrCu9Ga4", "space_group": "I4/mcm", "share_of_atoms": 0.198, "formation_energy_eV_per_atom": -0.21, "structure_is_from": "Alexandria"}, {"formula": "Sr2CuGe3", "space_group": "Fmmm", "share_of_atoms": 0.021, "formation_energy_eV_per_atom": -0.617, "structure_is_from": "Alexandria"}], "energy_above_that_mixture_meV_per_atom": 81}, "structure": {"cell": {"a": 4.248, "c": 10.589}, "sites": [["Sr", "2g", 0, 0.5, 0.2537], ["Cu", "1a", 0, 0, 0], ["Cu", "2g", 0, 0.5, 0.6257], ["Ga", "1c", 0.5, 0.5, 0.5], ["Ga", "1d", 0, 0, 0.5], ["Ga", "2g", 0, 0.5, 0.8608], ["Ge", "1b", 0.5, 0.5, 0]], "relaxed_in": "r²SCAN", "before_relaxation": {"source": "a calculated one from the Alexandria database", "space_group": "P-4m2", "cell": {"a": 4.293, "c": 10.741}, "sites": [["Sr", "2g", 0, 0.5, 0.253], ["Cu", "1a", 0, 0, 0], ["Cu", "2g", 0, 0.5, 0.6276], ["Ga", "1c", 0.5, 0.5, 0.5], ["Ga", "1d", 0, 0, 0.5], ["Ga", "2g", 0, 0.5, 0.86], ["Ge", "1b", 0.5, 0.5, 0]]}}, "notes_on_the_results": {"notes": ["No lower state came from starting with parallel spins."]}, "run_times": {"relaxation_and_ground_state": ["The learned potential PET-MAD, first guess at the structure, which DFT may not use (10 atoms): 15 s on 4 vCPUs (AMD EPYC).", "r²SCAN single point, 5 runs (10 atoms): from 11 s (196 k-points, light settings) to 22 s (432 k-points) on 4 vCPUs (AMD EPYC), summing to 82 s.", "r²SCAN relaxation (10 atoms, 196 k-points, 5 steps): 25 s on 4 vCPUs (AMD EPYC).", "r²SCAN single point with band energies (10 atoms, 256 k-points, bands at 115 k-points): 15 s on 16 vCPUs (AMD EPYC).", "Together these used 12 vCPU-minutes."]}}